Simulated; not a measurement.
{"fragment": "Rh(CH2CHCH)(CO)2", "formula": "RhC5H4O2", "face": "Rh(211)", "about": "Part of a network of reactions for the thermal atomic layer deposition of Rh on itself. The slab was cut from the crystal at rev-vdW-DF2's lattice (a = 3.811 Å), and is 8.4 Å thick, with its lowest 50% of atoms held. It has (111) terraces three atoms wide, between (100) steps. In rev-vdW-DF2's tests of this slab with Cl, CO and an adatom, a finer k-mesh than the energies' moved an energy of adsorption by up to 0.02 eV (1.3%), a wider cell (where the site was the same) by 0.006 eV (0.4%), and more held layers by 0.03 eV (1.7%), where the percentages are of those energies' mean size. The clean slab has no moment in rev-vdW-DF2, but r²SCAN+rVV10 has a magnetic state that is 2 meV an atom lower, which isn't used.", "method": "Plane-wave PAW DFT. rev-vdW-DF2 made the structures and vibrations, from starts that learned potentials proposed, and r²SCAN+rVV10, optB88-vdW and RPBE are single points on those structures. optB88-vdW is close kin to rev-vdW-DF2, so their agreement shows little, and RPBE has no dispersion, so it binds large fragments too weakly. A star marks what is adsorbed. Each fragment is alone in its cell on a clean face, where a film that grows is crowded and rough. Energies are electronic, with no zero-point energy unless they say so. The slab is Rh72, with its lowest 36 atoms held, in a cell of 1.07 nm² by 25 Å, with a dipole correction. Its k-mesh is 2×2 shifted for structures and 3×3 for energies, which are extrapolated from a Gaussian smearing of 0.2 eV. Each energy had a search for lower electronic states. rev-vdW-DF2's also tested for a magnet, and the other methods have spin only where it found one. Free molecules and solids were relaxed in rev-vdW-DF2 too, in cells and meshes of their own, and each method has one cutoff for them and the slab. Atoms count as bonded within 1.22 times the sum of their covalent radii plus 0.1 Å, and hollows of different stacking aren't told apart. Wavenumbers are with the slab held still, so by the reduced mass the stretch of a bond to one of its atoms is too low, by up to about half where that atom is much the lighter.", "search": "The learned potential PET-MAD relaxed 112 starts, which were made by docking it at random sites. It then tried 96 changes to the lowest. Another learned potential relaxed 144 more starts. DFT relaxed 5 of the proposed structures.", "known_errors": ["Against 9 binding energies of H, O and small molecules on Ru, Rh and Ir, derived from measurements, the mean absolute error was 0.33 eV (29% of the mean size) in rev-vdW-DF2, 0.49 (43%) in r²SCAN+rVV10, 0.33 (29%) in optB88-vdW and 0.29 (25%) in RPBE. In rev-vdW-DF2, all of them were too strong. RPBE's error is mostly that of NH₃ and two alkanes, which it binds too weakly or not at all. In rev-vdW-DF2, 7 differences between them of over 0.2 eV (0.61 on average) were 25% off, and 100% had the right sign. So rev-vdW-DF2 missed our pass mark (0.2 eV and 25%, with differences under 50% off and 85% right in sign). Trends between faces are barely tested. No measured case had a halogen, a precursor or a large ligand, or was on Mo or a compound.", "In all 26 whole reactions that were checked against tabulated enthalpies (of metal halides, carbonyls and RuO₄), all four methods put the way from the gaseous precursor to the film too far uphill, by a mean 1.6 to 1.9 eV a molecule (47% to 57% of the mean size). Their spread doesn't show this error, and how it's shared among the steps is unknown.", "A random 75 early fragments were searched again, about three times as hard and from another seed. In rev-vdW-DF2 that found a state over 0.1 eV lower (3% of a mean formation energy) in 6 of them, by at most 0.8 eV. The larger ones among them had had about 50 to 65 starts on PET-MAD, where later ones have 112."], "first_starts_that_became_something_else_on_PET-MAD": {"Rh(CH2CHCH)(CO)* + CO*": 21, "Rh(CO)2* + CH2CHCH*": 1, "Rh(CH2CHCH)* + 2 CO*": 1}, "formation_energy_eV": {"reaction": "Rh(solid) + 5 CH4(g) + 2 H2O(g) → Rh(CH2CHCH)(CO)2* + 10 H2(g)", "rev-vdW-DF2": 3.82, "r²SCAN+rVV10": 4.25, "optB88-vdW": 3.69, "RPBE": 5.79, "range": "2.10 eV, 48% of their mean size (0.56 eV without RPBE)", "signs": "agree"}, "in_rev-vdW-DF2": {"bonded": "Rh to 5 Rh; C to 2 Rh; C to 1 Rh (×2)", "bonds_to_the_slab_Å": {"Rh1–Rh(s)": [2.68, 2.7, 2.71, 2.76, 2.78], "C2–Rh(s)": [2.03, 2.04], "C9–Rh(s)": [2.01], "C11–Rh(s)": [2.01]}, "own_bonds_Å": {"Rh1–C4": 2.29, "C2–C4": 1.46, "Rh1–C6": 2.22, "C4–C6": 1.41, "Rh1–C9": 2.01, "C9–O10": 1.18, "Rh1–C11": 2.02, "C11–O12": 1.18}, "bader_charge_e": -0.38, "bader_charges_e": {"Rh1": 0.31, "C2": -0.24, "C4": -0.06, "C6": -0.08, "C9": 0.83, "O10": -1.08, "C11": 0.82, "O12": -1.1}, "work_function_eV": {"clean": 5.15, "with_it": 5.23}, "d_band_centre_of_the_bonded_atoms_when_clean_eV": -1.73, "largest_move_of_a_slab_atom_Å": 0.21, "wavenumbers_cm-1": "40 52 88 108 137 153 180 201 208 265 325 347 362 379 387 396 403 428 446 569 659 754 884 920 948 1063 1123 1197 1348 1460 1777 1811 2910 2987 3038 3130", "poses_and_their_eV_above_it_on_the_structures_mesh": [["Rh to 5 Rh; C to 2 Rh; C to 1 Rh (×2)", 0.0], ["Rh to 5 Rh; C to 2 Rh; C to 1 Rh (×3)", 0.05], ["Rh to 5 Rh; C to 3 Rh; H to 1 Rh; C to 1 Rh (×2)", 0.06], ["Rh to 5 Rh; C to 3 Rh; H to 1 Rh; C to 1 Rh (×2)", 0.15], ["Rh to 5 Rh; C to 1 Rh (×5)", 0.3]], "structure_Å": "Rh1 0.00 0.00 0.93; C2 -2.99 0.29 1.54; H3 -3.45 -0.32 2.33; C4 -1.79 1.03 1.93; H5 -1.67 2.05 1.55; C6 -0.87 0.56 2.89; H7 -0.19 1.25 3.39; H8 -1.11 -0.35 3.45; C9 0.53 -1.76 1.75; O10 1.03 -2.17 2.73; C11 1.59 1.14 1.43; O12 2.24 1.42 2.38; Rh(s) -0.91 0.83 -1.45; Rh(s) 1.20 -0.89 -1.38; Rh(s) 1.57 1.65 -0.52; Rh(s) -0.20 -2.64 0.09; Rh(s) -2.37 -0.95 0.05; Rh(s) -4.33 0.79 0.09"}, "run_times": ["a search for a fragment's poses with the learned potential PET-MAD (84 atoms): 1,029 s on 16 vCPUs (AMD EPYC).", "relaxations with a learned potential, and not DFT (84 atoms): 32 s on one shared H100.", "rev-vdW-DF2 relaxation of a slab, 6 runs (72 to 84 atoms): 34 to 900 s each on 16 vCPUs (AMD EPYC, Intel Xeon).", "rev-vdW-DF2 single point on a slab, with a search for lower electronic states, 4 runs (72 to 84 atoms): 25 to 750 s each on 16 vCPUs (AMD EPYC, Intel Xeon).", "r²SCAN+rVV10 single point on a slab, with a search for lower electronic states, 2 runs (72 to 84 atoms): 122 to 290 s each on 16 vCPUs (AMD EPYC, Intel Xeon).", "optB88-vdW single point on a slab, with a search for lower electronic states, 2 runs (72 to 84 atoms): 38 to 109 s each on 16 vCPUs (AMD EPYC, Intel Xeon).", "RPBE single point on a slab, with a search for lower electronic states, 2 runs (72 to 84 atoms): 29 to 56 s each on 16 vCPUs (AMD EPYC).", "rev-vdW-DF2 force constants of an adsorbate by finite differences in the DFT code, 2 runs (84 atoms): 652 to 1,309 s each on 16 vCPUs (AMD EPYC, Intel Xeon)."]}